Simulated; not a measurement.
{"formula": "CeB4", "space_group": "P4/mbm", "property": "relaxed structure and ground state", "method": {"name": "r²SCANh", "program": "dft", "in_general": "The crystal is relaxed with density functional theory in a plane-wave PAW code, using r²SCANh, a hybrid of r²SCAN with a tenth of exact exchange, with spin. DFT starts from a learned potential's guess (PET-MAD or PET-OMat) where that lies near the starting structure, and from the starting structure too where the guess goes far. A few collinear magnetic orders are tried wherever a moment survives, and the relaxation keeps the starting symmetry unless such an order lowers it. All this is at 0 K, for perfectly ordered crystals, without zero-point energy, spin–orbit coupling, a Hubbard U or long-range dispersion forces. Here r²SCAN relaxes each crystal first and searches its magnetic orders. r²SCANh then relaxes it again on a coarser k-mesh, and its energy is corrected to the usual mesh by the change that r²SCAN shows between the two. That leaves an error of about 2 meV per atom in an insulator, and up to 20 in a metal. Where both functionals give a crystal no moments and a gap of over 0.15 eV, and r²SCAN shows that the coarser mesh displaces its structure, that is corrected in the same way.", "caveats": ["Elemental Ce has several states of the f electrons in r²SCANh, and we haven't checked that the lowest is found. So a formation energy is less sure than usual."]}, "notes": ["Ce's 4f electrons are in the valence. Functionals often place such levels poorly, and we haven't tested r²SCANh on them.", "r²SCANh began from r²SCAN's result, and ran on a coarser k-mesh. Its energy is corrected to the usual mesh by the change that r²SCAN shows between the two, which in a metal leaves it uncertain by 5 to 20 meV per atom.", "Elemental Ce has several states of the f electrons in r²SCANh, and we haven't checked that the lowest is found. So a formation energy is less sure than usual."], "values": {"volume_Å3_per_atom": 10.75, "density_g_per_cm3": 5.67, "formation_energy_eV_per_atom": -0.665, "band_gap_eV": 0.0, "magnetic_order": "ferromagnetic", "net_spin_moment_μB_per_formula_unit": 0.89, "largest_atomic_spin_moment_μB": 0.81}, "structure": {"cell": {"a": 7.228, "c": 4.115}, "sites": [["Ce", "4g", 0.1846, 0.6846, 0], ["B", "4e", 0, 0, 0.204], ["B", "4h", 0.4116, 0.9116, 0.5], ["B", "8j", 0.0389, 0.174, 0.5]], "relaxed_in": "r²SCANh", "starting_structure": "a measured one from the Crystallography Open Database", "before_relaxation": {"space_group": "P4/mbm", "cell": {"a": 7.203, "c": 4.101}, "sites": [["Ce", "4g", 0.1855, 0.6855, 0], ["B", "4e", 0, 0, 0.202], ["B", "4h", 0.412, 0.912, 0.5], ["B", "8j", 0.0388, 0.1745, 0.5]]}}, "measured": ["Measured at an unlisted temperature: a = 7.203 Å and c = 4.101 Å (Zeitschrift für Naturforschung B 62, 896, 2007; COD 7209492). The relaxed volume is 1.0% larger. In the measured cell, the relaxed fractional coordinates put every atom within 0.01 Å of its measured place."], "notes_on_the_results": {"notes": ["Relaxed CeB₄: space group P4/mbm, 20 atoms in the primitive cell, 10.75 Å³ per atom, 5.67 g/cm³", "Neighbours: Ce has 18 B at 2.77 to 3.10 Å and 5 Ce (4 at 3.74 and 1 at 3.77 Å). B1 has 5 B (1 at 1.68 and 4 at 1.77 Å) and 4 Ce at 2.77 Å. B2 has 3 B (2 at 1.75 and 1 at 1.81 Å) and 6 Ce (4 at 2.93 and 2 at 3.10 Å). B3 has 5 B (1 at 1.75, 2 at 1.77 and 2 at 1.82 Å) and 4 Ce (2 at 2.81 and 2 at 2.87 Å).", "Formation energy: −0.665 eV per atom, from double hcp Ce (space group P6_3/mmc, ferrimagnetic in the lowest state that our search found in r²SCANh; r²SCANh puts this form 228 meV per atom lower than fcc Ce) and α-rhombohedral B (space group R-3m).", "Magnetism: ferromagnetic, with a net moment of 0.89 μB per formula unit (μ₀M = 0.192 T). The moments within atomic spheres, whose radii are about 0.4 of each atom's shortest bond and so grow with it, are Ce 0.81 μB. This order is the lowest that a search in r²SCAN found from 12 collinear starts.", "r²SCAN had relaxed the crystal to 10.50 Å³ per atom.", "Band gap (r²SCANh): none, so it is a metal."]}, "run_times": {"this_calculation": ["r²SCAN single point, 6 runs (20 atoms): from 14 s (160 k-points, light settings) to 71 s (160 k-points, spin-polarised, light settings) on 4 vCPUs (AMD EPYC), summing to 3.9 min.", "r²SCAN single point, 15 runs (spin-polarised): from 20 s (20 atoms, 192 k-points, light settings) to 95 s (40 atoms, 96 k-points, light settings) on 16 vCPUs, summing to 13 min.", "r²SCAN relaxation, 2 runs (20 atoms, 180 k-points, spin-polarised, 6 steps): 75 to 91 s each on 16 vCPUs (AMD EPYC).", "r²SCANh relaxation (20 atoms, 54 k-points, spin-polarised, 6 steps): 7.8 min on 16 vCPUs (AMD EPYC).", "Together these used 6.5 vCPU-hours."]}}